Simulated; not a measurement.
{"formula": "TiC5H5Cl3", "space_group": "P2_1/m", "property": "band gap", "method": {"name": "HSE06, without phonons or spin–orbit coupling, but for the values that name the coupling", "program": "dft", "known_error": ""}, "notes": ["HSE06's band edges were sought on its k-mesh, at points where the ground state's bands lie at or near their edges, and where its own levels pointed to a narrower gap. So a place that symmetry doesn't fix is usually taken from those bands, and is only rough.", "Coordinates of k are in the reciprocal axes of the conventional cell."], "structure": {"cell": {"a": 6.52, "b": 10.371, "c": 6.459, "beta": 117.09}, "sites": [["Ti", "2e", 0.02, 0.25, 0.1491], ["C", "2e", 0.6342, 0.25, 0.8658], ["C", "4f", 0.277, 0.682, 0.7655], ["C", "4f", 0.3305, 0.6398, 0.9932], ["H", "2e", 0.594, 0.25, 0.6844], ["H", "4f", 0.2328, 0.6207, 0.6162], ["H", "4f", 0.3339, 0.5408, 0.0471], ["Cl", "2e", 0.0998, 0.25, 0.8481], ["Cl", "4f", 0.222, 0.0817, 0.3607]], "relaxed_in": "r²SCAN+rVV10", "starting_structure": "a measured one from the Crystallography Open Database"}, "values": {"band_gap_eV": 3.77, "gap_type": "direct", "valence_top_at": "near k = (0, 0.37, 0.5)", "conduction_bottom_at": "near k = (0, 0.37, 0.5)", "least_direct_gap_eV": 3.77, "band_gap_with_spin_orbit_eV": 3.77}, "ground_state": {"method": "r²SCAN+rVV10", "program": "dft", "energy_above_hull_meV_per_atom": 108, "band_gap_eV": 2.79, "magnetic_order": "none"}, "notes_on_the_results": {"notes": ["The valence bands are as high at the zone-boundary point k = (0, 0, 0.5), to within 0.01 eV.", "Spin–orbit coupling doesn't change the gap in r²SCAN on this structure, and so is taken not to change HSE06's.", "The remaining notes are on the crystal's structure and ground state.", "Its volume ends 6% smaller than in the measured structure from which it began. The calculation leaves out thermal and zero-point expansion."]}, "run_times": {"this_property": ["HSE06 single point with band energies (28 atoms, 24 k-points, bands at 6 k-points): 17 s on 16 vCPUs (AMD EPYC).", "r²SCAN single point (28 atoms, 24 k-points): 9 s on 4 vCPUs (AMD EPYC).", "r²SCAN single point (28 atoms, 96 k-points): 11 s on 16 vCPUs (AMD EPYC).", "r²SCAN single point with band energies, 3 runs (28 atoms, 24 k-points): from 8 s (bands at 39 k-points) to 12 s (bands at 87 k-points) on 16 vCPUs (AMD EPYC), summing to 29 s.", "r²SCAN+SOC single point with band energies (28 atoms, 24 k-points, with a search for the band edges over many further k-points): 24 s on 16 vCPUs (AMD EPYC).", "Together these used 22 vCPU-minutes.", "Of these, the runs added for a study of the band edges with spin–orbit coupling (methods run: r²SCAN, r²SCAN+SOC) used 18 vCPU-minutes.", "A calculation may also rest on runs that weren't added for it."]}}